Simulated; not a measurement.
{"formula": "Fe2NiGaN", "space_group": "P4/mmm", "property": "magnetocrystalline anisotropy and orbital moments", "method": {"name": "r²SCAN with spin–orbit coupling, in the projected form, by second variation, summed by tetrahedra, without the spins' canting", "program": "dft", "known_error": "On 20 ferromagnetic metals in our tests, given their measured structures and orders, it had the measured easy direction for 16 and the anisotropy constant within a factor of two for 10, but another order can reverse its sign. r²SCAN has no unique form for spins that can tilt. On 60 random magnets with small cells, in the DFT code but with smearing, older PAW data and coarser k-meshes, the spin–orbit part in its multicollinear form, which we trust less, differed from the projected form's by a median of 21%, and had the other sign for 6."}, "notes": ["In the calculated order, spins are opposed in all of the Fe–Fe pairs at 2.69 Å and in none at 3.76 Å. The real crystal's pattern can be another.", "The anisotropy is for 0 K, and includes the dipolar energy. We haven't tested the orbital moments against measurements.", "The remaining notes are on the crystal's structure and ground state.", "r²SCAN can give a metal moments that are too large, or that the real one lacks, and can choose the wrong order."], "values": {"anisotropy_constant_MJ_per_m3": 0.7, "anisotropy_energy_meV_per_magnetic_atom": 0.12, "easy_axis": "c", "direction_is_clear_of_the_k_point_error": true, "orbital_moments_μB": {"spins along c": {"Fe": 0.032}, "spins along a": {"Fe": 0.035}}}, "structure": {"cell": {"a": 3.805, "c": 3.76}, "sites": [["Fe", "2e", 0, 0.5, 0.5], ["Ni", "1a", 0, 0, 0], ["Ga", "1c", 0.5, 0.5, 0], ["N", "1b", 0, 0, 0.5]], "relaxed_in": "r²SCAN", "starting_structure": "a calculated one from the Alexandria database"}, "ground_state": {"method": "r²SCAN", "program": "dft", "energy_above_hull_meV_per_atom": 152, "magnetic_order": "antiferromagnetic"}, "notes_on_the_results": {"notes": ["Spin–orbit coupling is added to the collinear state by second variation. In r²SCAN the spin moments within atomic spheres are Fe ±2.26 μB.", "The easy axis is c. Spins at right angles to it, along a, cost 0.119 meV per magnetic atom more, so K = 0.70 MJ/m³, to within about 0.01 from the k-points and how they are summed.", "In meV per magnetic atom, the energy along a less that along c is made of +0.085 from spin–orbit coupling in second variation with smearing, +0.001 from removing the smearing and +0.034 from the dipolar fields between the atoms (without a sample's shape). Half the change in each element's spin–orbit energy is Fe +0.095, Ni +0.014, Ga −0.024, N +0.003. That splits what two elements cause together equally between them, and would add up to the first part if second order were exact.", "Orbital moments are means over a site's atoms, projected on orthogonalised (Löwdin) atomic orbitals, in second variation, and positive where parallel to the atom's spin.", "The dipolar part is summed over the spin density of the run without spin–orbit coupling. It leaves out each atom's field on itself, taking an atom to be all the points that lie nearest to it. With touching spheres as the atoms, it would be +0.035 meV per magnetic atom, in place of +0.034.", "In its projected form, r²SCAN sees the spin density only along the direction that is being tested, so a tilt of the spins away from that direction has no exchange field. Symmetry lets the spins cant when they lie along some of these directions. The projected form leaves out the energy of that canting, which can exceed the whole anisotropy, and reverse its sign.", "The finest k-mesh has 5,488 points. The directions' energies are summed on it by tetrahedra, which have no smearing but converge more slowly with the k-mesh. The density, the spin and orbital moments and the elements' shares have a Gaussian smearing of 0.1 eV. The PAW data and the cutoff, of 561 eV, are the defaults of the DFT code."]}, "run_times": {"this_property": ["r²SCAN single point (5 atoms, 686 k-points, spin-polarised): 18 s on 4 vCPUs (Intel Xeon).", "NumPy and SciPy, dipolar sum over the spin density: 3 s on 4 vCPUs (Intel Xeon).", "r²SCAN single point with force-theorem magnetic anisotropy, continued from the converged state (5 atoms, 686 k-points, 5,488-point k-mesh for the non-self-consistent bands, spin-polarised): 2.3 min on 4 vCPUs (Intel Xeon).", "Together these used 11 vCPU-minutes."]}}